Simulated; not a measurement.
{"formula": "Ba2Rh2Ga", "space_group": "R-3m", "property": "one free layer's structure and bands, and the energy to peel it off the crystal", "method": {"name": "r²SCAN+rVV10", "program": "dft", "known_error": "Layers with moments or a Hubbard U are all but untested against measurement, and in our tests of r²SCAN+rVV10 on others its exfoliation energies lay within the wide scatter of measurements for three crystals and 35% under the one measurement for a fourth, and of gapless layers only graphene has been compared, whose work function it put 0.3 eV too low."}, "notes": ["Those differ slightly, which adds to the error of any difference between the runs, and can by itself fail a check.", "The layer's values leave out spin–orbit coupling.", "The free layer keeps the order of spins that it has within the crystal, and no other was tried.", "r²SCAN can give a metal moments that the real one lacks, so the layer's may be false, and so may the bands that it has with them.", "The layer was relaxed with about 14 Å of vacuum between its images, keeping its symmetry, and wasn't tested for distortions or unstable vibrations. Its cell is converged to about 0.3% by its stress, with any steps made between relaxations in fixed cells.", "The space group and the ground state are the bulk crystal's, as are the sizes of the errors in the later notes, though their warnings about the method hold for the layer too."], "caution": "Some of these results are doubtful; see the notes after them.", "values": {"exfoliation_energy_meV_per_Å2": 30.2, "exfoliation_energy_meV_per_atom": 99, "exfoliation_energy_from_a_better_stacking_meV_per_Å2": 32.1, "layer_band_gap_eV": 0.0, "layer_states_at_fermi_level_per_eV_per_atom": 0.63, "layer_work_function_eV": 2.63, "layer_magnetic_order": "ferromagnetic", "layer_net_moment_μB_per_formula_unit": 0.49, "layer_thickness_between_outermost_nuclei_Å": 4.94, "layer_strain_when_freed_percent": 0.3, "layer_spacing_in_the_crystal_Å": 9.44, "shortest_contact_between_layers_Å": 4.4}, "structure": {"free_layer": {"layer_group_in_its_standard_setting": "p-3m1", "cell": {"a": 4.373, "b": 4.373, "gamma": 120.0}, "columns": ["element", "x", "y", "height_Å"], "atoms": [["Ba", 0.6667, 0.3333, -2.468], ["Ba", 0.3333, 0.6667, 2.468], ["Rh", 0.3333, 0.6667, -0.574], ["Rh", 0.6667, 0.3333, 0.574], ["Ga", 0.0, 0.0, 0.0]], "relaxed_in": "r²SCAN+rVV10"}, "bulk_crystal": {"cell": {"a": 4.359, "c": 28.316}, "sites": [["Ba", "6c", 0, 0, 0.4223], ["Rh", "6c", 0, 0, 0.3143], ["Ga", "3a", 0, 0, 0]], "relaxed_in": "r²SCAN+rVV10", "starting_structure": "a calculated one from the Alexandria database"}}, "ground_state": {"method": "r²SCAN+rVV10", "program": "dft", "energy_above_hull_meV_per_atom": 16, "magnetic_order": "ferromagnetic", "kind_of_order_is_decided_in_this_method": false}, "notes_on_the_results": {"notes": ["By an estimate from runs of rigid layers, the crystal would gain 1.9 meV/Å² by sliding its layers to another stacking.", "The shortest contact between the crystal's layers is Ba–Ba, which may be partly a chemical bond, unlike those in the van der Waals crystals of our tests.", "The remaining notes are on the crystal's structure and ground state.", "The magnetic order is undecided, since a rougher run with opposed spins, which are slight within the atomic spheres, ended near or below parallel spins and wasn't followed up. DFT often gives a metal weak moments that the real one lacks, so this one's may not be real."]}, "run_times": {"this_property": ["r²SCAN+rVV10 single point, 17 runs (5 atoms, 1,183 k-points, spin-polarised): 12 to 60 s each on 16 vCPUs (AMD EPYC), summing to 13 min.", "r²SCAN+rVV10 single point, 4 runs (5 atoms, 169 k-points, spin-polarised, cell with vacuum): 48 to 78 s each on 4 vCPUs (AMD EPYC), summing to 4.4 min.", "r²SCAN+rVV10 relaxation in a fixed cell, 5 runs (5 atoms, 169 k-points, spin-polarised, cell with vacuum): from 62 s (3 steps) to 80 s (4 steps) on 16 vCPUs (AMD EPYC), summing to 5.9 min.", "r²SCAN+rVV10 single point with band energies (5 atoms, 169 k-points, bands at 111 k-points, spin-polarised, cell with vacuum): 51 s on 16 vCPUs (AMD EPYC).", "Together these used 5.5 vCPU-hours."]}}